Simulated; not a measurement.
{"material": "amorphous Ta₀.₉Sn₀.₁O₂.₄₅ on 4H-SiC", "family": "amorphous insulators on GaN and silicon carbide", "design": {"channel": "4H-SiC", "host": "Ta", "guest": "Sn", "share": 0.1, "nitrogen": 0}, "what": "one periodic stack of amorphous Ta₀.₉Sn₀.₁O₂.₄₅ and 4H-SiC(0001), with two interfaces", "formula": "Sn3Ta24C120H24O78Si120", "method": "Quenched from the melt with the learned potential PET-MAD, and partly relaxed in r²SCAN with the channel's inner planes held. The barriers use this stack's line-up, HSE06 edges for the channel, and dielectric-dependent PBE0 edges for the vibrating glass. The channel is two mirrored halves, whose backs are capped with hydrogen and face each other across a gap.", "check_against_measurements": {"summary": "Barriers for holes were compared with 18 photoemission values from three groups, mostly of simple oxides on GaN. A change of insulator within one group's values was 0.63 eV off, against 1.03 eV for predicting no change, but among the metal oxides alone it was hardly better than predicting no change. Barriers for electrons failed the same check (1.6 eV off, no better than no change), and oxynitrides, the interface's own dipole and the other properties are unchecked.", "properties": {"barrier for holes": {"bar": "missed, with an error in a change of 0.63 eV, where 0.5 was allowed and predicting no change gives 1.03", "least_change_taken_as_resolved": "0.65 eV"}}, "failed": {"barrier for electrons": "an error in a change of 1.63 eV, against a bar of 0.50 and 1.60 for predicting no change"}}, "known_limit": "Against 12 measured cases on GaN and SiC, ten of this method's conduction edges were within about 0.8 eV, as often high as low. MgO's was about 3 eV too low, and that of an oxide of Al and Ti 1.5 eV too high. So a change in the barrier for electrons between insulators was no better than predicting none.", "caveats": ["By our own rule, a cell is partly crystallised if its cations' strongest Bragg peak is over half a perfect crystal's. Glassy ones have 0.15 to 0.4 of it, and some lie between.", "The hybrid's gaps of these glasses can miss those of real films by about 2 eV either way. Silica's is 9.9 eV against a measured 8.9 (Afanas'ev and Stesmans, 2000), and MgO's barriers on GaN are 2.3 eV for holes and 0.1 for electrons, against a measured 1.2 and 2.8 (Supardan and colleagues, 2019)."], "quench_ps": 13.8, "partly_crystallised": false, "strongest_bragg_peak_of_the_cations": 0.317, "barriers_ev": {"electrons": 0.172, "holes": 2.349}, "r2scan_gap_at_one_k_point_ev": 1.898, "largest_force_left_ev_angstrom": 0.034, "structure_from_learned_potential": {"lattice_angstrom": [[9.228, 5.328, 0.0], [-9.228, 5.328, 0.0], [0.0, 0.0, 45.09]], "sites_fractional": [["Si", 0.0036, 0.503, 0.6083], ["Si", 0.1653, 0.8331, 0.6073], ["Si", 0.0016, 0.0011, 0.6078], ["Si", 0.1655, 0.3356, 0.6078], ["Si", 0.3333, 0.6694, 0.607], ["Si", 0.3394, 0.1801, 0.609], ["Si", 0.5037, 0.5073, 0.6063], ["Si", 0.6681, 0.8316, 0.6095], ["Si", 0.5063, 0.0047, 0.6086], ["Si", 0.6689, 0.3351, 0.6076], ["Si", 0.8308, 0.6686, 0.6085], ["Si", 0.836, 0.171, 0.6075], ["C", 0.1672, 0.6692, 0.593], ["C", 0.3355, 0.0053, 0.5963], ["C", 0.1682, 0.1693, 0.5944], ["C", 0.3326, 0.5014, 0.5938], ["C", 0.5028, 0.8358, 0.5947], ["C", 0.5047, 0.339, 0.5933], ["C", 0.6694, 0.671, 0.5924], ["C", 0.8342, 0.0018, 0.5951], ["C", 0.6694, 0.1692, 0.5931], ["C", 0.8361, 0.5031, 0.5948], ["C", 1.0, 0.8344, 0.5938], ["C", 0.0008, 0.3363, 0.5933], ["Si", 0.1663, 0.6669, 0.5517], ["Si", 0.3338, 0.0013, 0.5529], ["Si", 0.167, 0.1671, 0.5523], ["Si", 0.3329, 0.5001, 0.552], ["Si", 0.5009, 0.8338, 0.5525], ["Si", 0.5009, 0.3342, 0.5519], ["Si", 0.6673, 0.6676, 0.5517], ["Si", 0.8331, 0.9999, 0.5526], ["Si", 0.6672, 0.167, 0.5518], ["Si", 0.8337, 0.5005, 0.5525], ["Si", 0.9996, 0.8332, 0.552], ["Si", 0.9999, 0.3339, 0.5519], ["C", 0.1667, 0.5, 0.5381], ["C", 0.3333, 0.8333, 0.5381], ["C", 0.1667, 1.0, 0.5381], ["C", 0.3333, 0.3333, 0.5381], ["C", 0.5, 0.6667, 0.5381], ["C", 0.5, 0.1667, 0.5381], ["C", 0.6667, 0.5, 0.5381], ["C", 0.8333, 0.8333, 0.5381], ["C", 0.6667, 1.0, 0.5381], ["C", 0.8333, 0.3333, 0.5381], ["C", 0.0, 0.6667, 0.5381], ["C", 0.0, 0.1667, 0.5381], ["Si", 0.1667, 0.5, 0.4961], ["Si", 0.3333, 0.8333, 0.4961], ["Si", 0.1667, 1.0, 0.4961], ["Si", 0.3333, 0.3333, 0.4961], ["Si", 0.5, 0.6667, 0.4961], ["Si", 0.5, 0.1667, 0.4961], ["Si", 0.6667, 0.5, 0.4961], ["Si", 0.8333, 0.8333, 0.4961], ["Si", 0.6667, 1.0, 0.4961], ["Si", 0.8333, 0.3333, 0.4961], ["Si", 0.0, 0.6667, 0.4961], ["Si", 0.0, 0.1667, 0.4961], ["C", 0.1667, 0.6667, 0.4821], ["C", 0.3333, 0.0, 0.4821], ["C", 0.1667, 0.1667, 0.4821], ["C", 0.3333, 0.5, 0.4821], ["C", 0.5, 0.8333, 0.4821], ["C", 0.5, 0.3333, 0.4821], ["C", 0.6667, 0.6667, 0.4821], ["C", 0.8333, 0.0, 0.4821], ["C", 0.6667, 0.1667, 0.4821], ["C", 0.8333, 0.5, 0.4821], ["C", 0.0, 0.8333, 0.4821], ["C", 0.0, 0.3333, 0.4821], ["Si", 0.1667, 0.6667, 0.4402], ["Si", 0.3333, 0.0, 0.4402], ["Si", 0.1667, 0.1667, 0.4402], ["Si", 0.3333, 0.5, 0.4402], ["Si", 0.5, 0.8333, 0.4402], ["Si", 0.5, 0.3333, 0.4402], ["Si", 0.6667, 0.6667, 0.4402], ["Si", 0.8333, 0.0, 0.4402], ["Si", 0.6667, 0.1667, 0.4402], ["Si", 0.8333, 0.5, 0.4402], ["Si", 0.0, 0.8333, 0.4402], ["Si", 0.0, 0.3333, 0.4402], ["C", 1.0, 0.5, 0.4264], ["C", 0.1667, 0.8333, 0.4264], ["C", 0.0, 0.0, 0.4264], ["C", 0.1667, 0.3333, 0.4264], ["C", 0.3333, 0.6667, 0.4264], ["C", 0.3333, 0.1667, 0.4264], ["C", 0.5, 0.5, 0.4264], ["C", 0.6667, 0.8333, 0.4264], ["C", 0.5, 1.0, 0.4264], ["C", 0.6667, 0.3333, 0.4264], ["C", 0.8333, 0.6667, 0.4264], ["C", 0.8333, 0.1667, 0.4264], ["Si", 1.0, 0.5, 0.3844], ["Si", 0.1667, 0.8333, 0.3844], ["Si", 0.0, 0.0, 0.3844], ["Si", 0.1667, 0.3333, 0.3844], ["Si", 0.3333, 0.6667, 0.3844], ["Si", 0.3333, 0.1667, 0.3844], ["Si", 0.5, 0.5, 0.3844], ["Si", 0.6667, 0.8333, 0.3844], ["Si", 0.5, 1.0, 0.3844], ["Si", 0.6667, 0.3333, 0.3844], ["Si", 0.8333, 0.6667, 0.3844], ["Si", 0.8333, 0.1667, 0.3844], ["C", 0.1667, 0.6667, 0.3704], ["C", 0.3333, 0.0, 0.3704], ["C", 0.1667, 0.1667, 0.3704], ["C", 0.3333, 0.5, 0.3704], ["C", 0.5, 0.8333, 0.3704], ["C", 0.5, 0.3333, 0.3704], ["C", 0.6667, 0.6667, 0.3704], ["C", 0.8333, 0.0, 0.3704], ["C", 0.6667, 0.1667, 0.3704], ["C", 0.8333, 0.5, 0.3704], ["C", 0.0, 0.8333, 0.3704], ["C", 0.0, 0.3333, 0.3704], ["H", 0.1667, 0.6667, 0.3467], ["H", 0.3333, 0.0, 0.3467], ["H", 0.1667, 0.1667, 0.3467], ["H", 0.3333, 0.5, 0.3467], ["H", 0.5, 0.8333, 0.3467], ["H", 0.5, 0.3333, 0.3467], ["H", 0.6667, 0.6667, 0.3467], ["H", 0.8333, 0.0, 0.3467], ["H", 0.6667, 0.1667, 0.3467], ["H", 0.8333, 0.5, 0.3467], ["H", 0.0, 0.8333, 0.3467], ["H", 0.0, 0.3333, 0.3467], ["Si", 0.0003, 0.5031, 0.0008], ["Si", 0.1649, 0.8427, 0.9977], ["Si", 0.9988, 0.0035, 0.0016], ["Si", 0.1641, 0.3374, 0.002], ["Si", 0.3353, 0.6727, 0.0006], ["Si", 0.3291, 0.1705, 0.9977], ["Si", 0.493, 0.4991, 0.9979], ["Si", 0.6688, 0.8365, 0.0025], ["Si", 0.5027, 0.0031, 0.0005], ["Si", 0.6675, 0.3343, 0.0003], ["Si", 0.8353, 0.6672, 0.9999], ["Si", 0.8329, 0.1691, 0.001], ["C", 0.1682, 0.6745, 0.0127], ["C", 0.3343, 0.0051, 0.0121], ["C", 0.1666, 0.1704, 0.0146], ["C", 0.3329, 0.5048, 0.0143], ["C", 0.501, 0.8368, 0.015], ["C", 0.4984, 0.3349, 0.0121], ["C", 0.6645, 0.665, 0.0127], ["C", 0.8333, 0.0034, 0.015], ["C", 0.6661, 0.1684, 0.0147], ["C", 0.8324, 0.5006, 0.0145], ["C", 0.9992, 0.8358, 0.0143], ["C", 0.9979, 0.3355, 0.0148], ["Si", 0.1671, 0.6688, 0.0553], ["Si", 0.3332, 0.001, 0.055], ["Si", 0.1672, 0.1672, 0.056], ["Si", 0.3337, 0.5011, 0.0559], ["Si", 0.4999, 0.8339, 0.0563], ["Si", 0.4993, 0.3334, 0.055], ["Si", 0.6659, 0.6655, 0.0553], ["Si", 0.8336, 0.0008, 0.0564], ["Si", 0.6664, 0.1669, 0.0561], ["Si", 0.833, 0.5, 0.0559], ["Si", 0.0002, 0.8335, 0.0558], ["Si", 0.9994, 0.3335, 0.0562], ["C", 0.1667, 0.5, 0.0697], ["C", 0.3333, 0.8333, 0.0697], ["C", 0.1667, 1.0, 0.0697], ["C", 0.3333, 0.3333, 0.0697], ["C", 0.5, 0.6667, 0.0697], ["C", 0.5, 0.1667, 0.0697], ["C", 0.6667, 0.5, 0.0697], ["C", 0.8333, 0.8333, 0.0697], ["C", 0.6667, 1.0, 0.0697], ["C", 0.8333, 0.3333, 0.0697], ["C", 0.0, 0.6667, 0.0697], ["C", 0.0, 0.1667, 0.0697], ["Si", 0.1667, 0.5, 0.1117], ["Si", 0.3333, 0.8333, 0.1117], ["Si", 0.1667, 1.0, 0.1117], ["Si", 0.3333, 0.3333, 0.1117], ["Si", 0.5, 0.6667, 0.1117], ["Si", 0.5, 0.1667, 0.1117], ["Si", 0.6667, 0.5, 0.1117], ["Si", 0.8333, 0.8333, 0.1117], ["Si", 0.6667, 1.0, 0.1117], ["Si", 0.8333, 0.3333, 0.1117], ["Si", 0.0, 0.6667, 0.1117], ["Si", 0.0, 0.1667, 0.1117], ["C", 0.1667, 0.6667, 0.1257], ["C", 0.3333, 0.0, 0.1257], ["C", 0.1667, 0.1667, 0.1257], ["C", 0.3333, 0.5, 0.1257], ["C", 0.5, 0.8333, 0.1257], ["C", 0.5, 0.3333, 0.1257], ["C", 0.6667, 0.6667, 0.1257], ["C", 0.8333, 0.0, 0.1257], ["C", 0.6667, 0.1667, 0.1257], ["C", 0.8333, 0.5, 0.1257], ["C", 0.0, 0.8333, 0.1257], ["C", 0.0, 0.3333, 0.1257], ["Si", 0.1667, 0.6667, 0.1675], ["Si", 0.3333, 0.0, 0.1675], ["Si", 0.1667, 0.1667, 0.1675], ["Si", 0.3333, 0.5, 0.1675], ["Si", 0.5, 0.8333, 0.1675], ["Si", 0.5, 0.3333, 0.1675], ["Si", 0.6667, 0.6667, 0.1675], ["Si", 0.8333, 0.0, 0.1675], ["Si", 0.6667, 0.1667, 0.1675], ["Si", 0.8333, 0.5, 0.1675], ["Si", 0.0, 0.8333, 0.1675], ["Si", 0.0, 0.3333, 0.1675], ["C", 1.0, 0.5, 0.1814], ["C", 0.1667, 0.8333, 0.1814], ["C", 0.0, 0.0, 0.1814], ["C", 0.1667, 0.3333, 0.1814], ["C", 0.3333, 0.6667, 0.1814], ["C", 0.3333, 0.1667, 0.1814], ["C", 0.5, 0.5, 0.1814], ["C", 0.6667, 0.8333, 0.1814], ["C", 0.5, 1.0, 0.1814], ["C", 0.6667, 0.3333, 0.1814], ["C", 0.8333, 0.6667, 0.1814], ["C", 0.8333, 0.1667, 0.1814], ["Si", 1.0, 0.5, 0.2234], ["Si", 0.1667, 0.8333, 0.2234], ["Si", 0.0, 0.0, 0.2234], ["Si", 0.1667, 0.3333, 0.2234], ["Si", 0.3333, 0.6667, 0.2234], ["Si", 0.3333, 0.1667, 0.2234], ["Si", 0.5, 0.5, 0.2234], ["Si", 0.6667, 0.8333, 0.2234], ["Si", 0.5, 1.0, 0.2234], ["Si", 0.6667, 0.3333, 0.2234], ["Si", 0.8333, 0.6667, 0.2234], ["Si", 0.8333, 0.1667, 0.2234], ["C", 0.1667, 0.6667, 0.2373], ["C", 0.3333, 0.0, 0.2373], ["C", 0.1667, 0.1667, 0.2373], ["C", 0.3333, 0.5, 0.2373], ["C", 0.5, 0.8333, 0.2373], ["C", 0.5, 0.3333, 0.2373], ["C", 0.6667, 0.6667, 0.2373], ["C", 0.8333, 0.0, 0.2373], ["C", 0.6667, 0.1667, 0.2373], ["C", 0.8333, 0.5, 0.2373], ["C", 0.0, 0.8333, 0.2373], ["C", 0.0, 0.3333, 0.2373], ["H", 0.1667, 0.6667, 0.2611], ["H", 0.3333, 0.0, 0.2611], ["H", 0.1667, 0.1667, 0.2611], ["H", 0.3333, 0.5, 0.2611], ["H", 0.5, 0.8333, 0.2611], ["H", 0.5, 0.3333, 0.2611], ["H", 0.6667, 0.6667, 0.2611], ["H", 0.8333, 0.0, 0.2611], ["H", 0.6667, 0.1667, 0.2611], ["H", 0.8333, 0.5, 0.2611], ["H", 0.0, 0.8333, 0.2611], ["H", 0.0, 0.3333, 0.2611], ["O", 0.8854, 0.7984, 0.7985], ["Ta", 0.9601, 0.428, 0.832], ["Ta", 0.7896, 0.8476, 0.831], ["O", 0.6786, 0.3251, 0.9637], ["Ta", 0.2922, 0.8701, 0.7767], ["O", 0.6704, 0.815, 0.6454], ["O", 0.114, 0.7716, 0.7567], ["O", 0.5443, 0.4548, 0.6902], ["O", 0.3469, 0.7954, 0.6953], ["O", 0.0052, 0.504, 0.9653], ["O", 0.8971, 0.5639, 0.8157], ["O", 0.766, 0.2984, 0.8404], ["O", 0.6682, 0.3194, 0.6436], ["O", 0.0928, 0.6584, 0.9125], ["O", 0.7624, 0.5772, 0.9103], ["Ta", 0.712, 0.2044, 0.9356], ["O", 0.6324, 0.8863, 0.8156], ["Ta", 0.6681, 0.1785, 0.6712], ["O", 0.1676, 0.3498, 0.9662], ["O", 0.5513, 0.7145, 0.6998], ["O", 0.0069, 0.9901, 0.6442], ["Ta", 0.7537, 0.5746, 0.7952], ["O", 0.6572, 0.024, 0.6981], ["Ta", 0.0988, 0.151, 0.7376], ["O", 0.24, 0.0339, 0.6807], ["O", 0.022, 0.5049, 0.6446], ["O", 0.8456, 0.663, 0.9641], ["O", 0.9803, 0.933, 0.8469], ["O", 0.3588, 0.2271, 0.644], ["Ta", 0.5639, 0.9132, 0.8752], ["O", 0.5221, 0.9997, 0.9635], ["O", 0.6528, 0.0146, 0.9145], ["O", 0.8196, 0.6731, 0.6444], ["O", 0.1492, 0.1865, 0.9208], ["O", 0.0417, 0.3092, 0.8446], ["O", 0.0272, 0.9518, 0.7158], ["Sn", 0.9504, 0.7436, 0.7312], ["O", 0.7906, 0.5906, 0.7549], ["O", 0.4215, 0.3627, 0.9037], ["O", 0.8982, 0.0419, 0.8069], ["O", 0.1981, 0.1757, 0.8205], ["Ta", 0.5784, 0.1968, 0.818], ["Ta", 0.4172, 0.1993, 0.8887], ["O", 0.3179, 0.6742, 0.6428], ["Ta", 0.7638, 0.7423, 0.8986], ["O", 0.3051, 0.1712, 0.9613], ["Ta", 0.1239, 0.0035, 0.9355], ["Ta", 0.4057, 0.2587, 0.6856], ["O", 0.5455, 0.0393, 0.8521], ["O", 0.1468, 0.3299, 0.6437], ["O", 0.559, 0.1945, 0.9099], ["O", 0.3261, 0.7285, 0.7918], ["O", 0.2566, 0.0267, 0.9015], ["O", 0.6161, 0.3741, 0.7995], ["Ta", 0.5228, 0.8358, 0.9412], ["Sn", 0.9042, 0.5555, 0.9357], ["O", 0.7016, 0.1589, 0.789], ["Ta", 0.1504, 0.3195, 0.8094], ["O", 0.5324, 0.0239, 0.6443], ["Ta", 0.65, 0.6545, 0.672], ["Ta", 0.7588, 0.0294, 0.7779], ["O", 0.0005, 0.0075, 0.9658], ["Ta", 0.5258, 0.8618, 0.7174], ["O", 0.8184, 0.7318, 0.6973], ["O", 0.3923, 0.8248, 0.9055], ["O", 0.6258, 0.8666, 0.7547], ["O", 0.7431, 0.6867, 0.8591], ["O", 0.8416, 0.1861, 0.6443], ["O", 0.8418, 0.3126, 0.6908], ["O", 0.1591, 0.8723, 0.9616], ["O", 0.1411, 0.5051, 0.6938], ["O", 0.5131, 0.53, 0.6415], ["Ta", 0.2922, 0.37, 0.9345], ["O", 0.8225, 0.1699, 0.9648], ["O", 0.2532, 0.4989, 0.91], ["O", 0.4186, 0.7249, 0.8583], ["O", 0.3246, 0.4777, 0.8184], ["O", 0.7412, 0.9164, 0.8696], ["O", 0.04, 0.2084, 0.6998], ["O", 0.5904, 0.7386, 0.9131], ["O", 0.899, 0.1086, 0.749], ["Ta", 0.0573, 0.8984, 0.6744], ["O", 0.1465, 0.8112, 0.644], ["O", 0.3626, 0.6969, 0.9638], ["O", 0.1135, 0.5809, 0.8565], ["O", 0.0571, 0.7264, 0.6945], ["O", 0.2885, 0.239, 0.7185], ["O", 0.425, 0.0618, 0.7947], ["O", 0.8522, 0.3606, 0.9159], ["O", 0.6256, 0.6489, 0.8093], ["O", 0.6672, 0.8436, 0.9661], ["O", 0.1665, 0.297, 0.767], ["Sn", 0.4543, 0.6852, 0.8149], ["O", 0.42, 0.9236, 0.7446], ["O", 0.9501, 0.8766, 0.9125], ["Ta", 0.1893, 0.6747, 0.6723], ["Ta", 0.2261, 0.6388, 0.8907], ["O", 0.4589, 0.4807, 0.9619], ["O", 0.1061, 0.0251, 0.7682], ["O", 0.1846, 0.8802, 0.8135], ["Ta", 0.0852, 0.9771, 0.8097], ["Ta", 0.0148, 0.3268, 0.6739], ["O", 0.4639, 0.2289, 0.8487], ["O", 0.529, 0.19, 0.6959], ["O", 0.0278, 0.4074, 0.7957]]}, "structure_after_r2scan": {"lattice_angstrom": [[9.228, 5.328, 0.0], [-9.228, 5.328, 0.0], [0.0, 0.0, 45.09]], "sites_fractional": [["Si", 0.0023, 0.4987, 0.6079], ["Si", 0.165, 0.829, 0.6066], ["Si", 0.0018, 0.9983, 0.6074], ["Si", 0.1644, 0.3315, 0.6074], ["Si", 0.3329, 0.6662, 0.6067], ["Si", 0.3376, 0.1749, 0.6085], ["Si", 0.5027, 0.5026, 0.6057], ["Si", 0.6667, 0.8277, 0.6096], ["Si", 0.5052, 0.0012, 0.6082], ["Si", 0.6676, 0.3316, 0.6076], ["Si", 0.8311, 0.6669, 0.6087], ["Si", 0.8346, 0.1671, 0.6071], ["C", 0.1666, 0.6653, 0.5928], ["C", 0.3346, 0.0016, 0.5961], ["C", 0.1677, 0.1664, 0.5941], ["C", 0.332, 0.4984, 0.5938], ["C", 0.5021, 0.8329, 0.5947], ["C", 0.5034, 0.3349, 0.5932], ["C", 0.6689, 0.6677, 0.5925], ["C", 0.8335, 0.9983, 0.5953], ["C", 0.6687, 0.1665, 0.5931], ["C", 0.835, 0.5006, 0.5952], ["C", 0.9999, 0.8317, 0.5937], ["C", 0.9997, 0.3326, 0.5932], ["Si", 0.1662, 0.6661, 0.5515], ["Si", 0.3336, 0.0006, 0.5527], ["Si", 0.1669, 0.1666, 0.5521], ["Si", 0.3327, 0.4995, 0.5519], ["Si", 0.5009, 0.8333, 0.5524], ["Si", 0.5008, 0.3335, 0.5518], ["Si", 0.6675, 0.6673, 0.5517], ["Si", 0.8329, 0.9992, 0.5525], ["Si", 0.6671, 0.1666, 0.5518], ["Si", 0.8335, 0.5002, 0.5526], ["Si", 0.9994, 0.8326, 0.5519], ["Si", 0.9997, 0.3333, 0.5518], ["C", 0.1667, 0.5, 0.5381], ["C", 0.3333, 0.8333, 0.5381], ["C", 0.1667, 1.0, 0.5381], ["C", 0.3333, 0.3333, 0.5381], ["C", 0.5, 0.6667, 0.5381], ["C", 0.5, 0.1667, 0.5381], ["C", 0.6667, 0.5, 0.5381], ["C", 0.8333, 0.8333, 0.5381], ["C", 0.6667, 1.0, 0.5381], ["C", 0.8333, 0.3333, 0.5381], ["C", 0.0, 0.6667, 0.5381], ["C", 0.0, 0.1667, 0.5381], ["Si", 0.1667, 0.5, 0.4961], ["Si", 0.3333, 0.8333, 0.4961], ["Si", 0.1667, 1.0, 0.4961], ["Si", 0.3333, 0.3333, 0.4961], ["Si", 0.5, 0.6667, 0.4961], ["Si", 0.5, 0.1667, 0.4961], ["Si", 0.6667, 0.5, 0.4961], ["Si", 0.8333, 0.8333, 0.4961], ["Si", 0.6667, 1.0, 0.4961], ["Si", 0.8333, 0.3333, 0.4961], ["Si", 0.0, 0.6667, 0.4961], ["Si", 0.0, 0.1667, 0.4961], ["C", 0.1667, 0.6667, 0.4821], ["C", 0.3333, 0.0, 0.4821], ["C", 0.1667, 0.1667, 0.4821], ["C", 0.3333, 0.5, 0.4821], ["C", 0.5, 0.8333, 0.4821], ["C", 0.5, 0.3333, 0.4821], ["C", 0.6667, 0.6667, 0.4821], ["C", 0.8333, 0.0, 0.4821], ["C", 0.6667, 0.1667, 0.4821], ["C", 0.8333, 0.5, 0.4821], ["C", 0.0, 0.8333, 0.4821], ["C", 0.0, 0.3333, 0.4821], ["Si", 0.1667, 0.6667, 0.4402], ["Si", 0.3333, 0.0, 0.4402], ["Si", 0.1667, 0.1667, 0.4402], ["Si", 0.3333, 0.5, 0.4402], ["Si", 0.5, 0.8333, 0.4402], ["Si", 0.5, 0.3333, 0.4402], ["Si", 0.6667, 0.6667, 0.4402], ["Si", 0.8333, 0.0, 0.4402], ["Si", 0.6667, 0.1667, 0.4402], ["Si", 0.8333, 0.5, 0.4402], ["Si", 0.0, 0.8333, 0.4402], ["Si", 0.0, 0.3333, 0.4402], ["C", 1.0, 0.5, 0.4264], ["C", 0.1667, 0.8333, 0.4264], ["C", 0.0, 0.0, 0.4264], ["C", 0.1667, 0.3333, 0.4264], ["C", 0.3333, 0.6667, 0.4264], ["C", 0.3333, 0.1667, 0.4264], ["C", 0.5, 0.5, 0.4264], ["C", 0.6667, 0.8333, 0.4264], ["C", 0.5, 1.0, 0.4264], ["C", 0.6667, 0.3333, 0.4264], ["C", 0.8333, 0.6667, 0.4264], ["C", 0.8333, 0.1667, 0.4264], ["Si", 1.0, 0.5, 0.3844], ["Si", 0.1667, 0.8333, 0.3844], ["Si", 0.0, 0.0, 0.3844], ["Si", 0.1667, 0.3333, 0.3844], ["Si", 0.3333, 0.6667, 0.3844], ["Si", 0.3333, 0.1667, 0.3844], ["Si", 0.5, 0.5, 0.3844], ["Si", 0.6667, 0.8333, 0.3844], ["Si", 0.5, 1.0, 0.3844], ["Si", 0.6667, 0.3333, 0.3844], ["Si", 0.8333, 0.6667, 0.3844], ["Si", 0.8333, 0.1667, 0.3844], ["C", 0.1667, 0.6667, 0.3704], ["C", 0.3333, 0.0, 0.3704], ["C", 0.1667, 0.1667, 0.3704], ["C", 0.3333, 0.5, 0.3704], ["C", 0.5, 0.8333, 0.3704], ["C", 0.5, 0.3333, 0.3704], ["C", 0.6667, 0.6667, 0.3704], ["C", 0.8333, 0.0, 0.3704], ["C", 0.6667, 0.1667, 0.3704], ["C", 0.8333, 0.5, 0.3704], ["C", 0.0, 0.8333, 0.3704], ["C", 0.0, 0.3333, 0.3704], ["H", 0.1667, 0.6667, 0.3467], ["H", 0.3333, 0.0, 0.3467], ["H", 0.1667, 0.1667, 0.3467], ["H", 0.3333, 0.5, 0.3467], ["H", 0.5, 0.8333, 0.3467], ["H", 0.5, 0.3333, 0.3467], ["H", 0.6667, 0.6667, 0.3467], ["H", 0.8333, 0.0, 0.3467], ["H", 0.6667, 0.1667, 0.3467], ["H", 0.8333, 0.5, 0.3467], ["H", 0.0, 0.8333, 0.3467], ["H", 0.0, 0.3333, 0.3467], ["Si", 0.9994, 0.4993, 0.0009], ["Si", 0.1637, 0.8388, 0.9981], ["Si", 0.9972, 0.9998, 0.0016], ["Si", 0.1623, 0.3338, 0.002], ["Si", 0.3335, 0.6689, 0.0008], ["Si", 0.3278, 0.1677, 0.9977], ["Si", 0.4922, 0.4955, 0.9981], ["Si", 0.6678, 0.8329, 0.0023], ["Si", 0.5015, 0.9998, 0.0004], ["Si", 0.6667, 0.3309, 0.0], ["Si", 0.8346, 0.6639, 0.9996], ["Si", 0.832, 0.1657, 0.001], ["C", 0.1667, 0.6711, 0.0127], ["C", 0.3336, 0.0023, 0.0119], ["C", 0.1652, 0.1672, 0.0145], ["C", 0.3316, 0.5015, 0.0142], ["C", 0.5, 0.8338, 0.0149], ["C", 0.498, 0.332, 0.012], ["C", 0.6641, 0.6623, 0.0125], ["C", 0.8322, 0.0002, 0.0148], ["C", 0.6651, 0.1655, 0.0145], ["C", 0.8315, 0.4976, 0.0143], ["C", 0.9981, 0.8328, 0.0142], ["C", 0.9969, 0.3324, 0.0149], ["Si", 0.1668, 0.6681, 0.0554], ["Si", 0.3333, 0.0006, 0.055], ["Si", 0.1668, 0.1666, 0.056], ["Si", 0.3335, 0.5006, 0.0559], ["Si", 0.4998, 0.8335, 0.0563], ["Si", 0.4994, 0.3328, 0.055], ["Si", 0.6658, 0.6649, 0.0553], ["Si", 0.8333, 0.0003, 0.0564], ["Si", 0.6663, 0.1665, 0.0561], ["Si", 0.8328, 0.4994, 0.0559], ["Si", 0.9999, 0.8329, 0.0558], ["Si", 0.9991, 0.3329, 0.0563], ["C", 0.1667, 0.5, 0.0697], ["C", 0.3333, 0.8333, 0.0697], ["C", 0.1667, 1.0, 0.0697], ["C", 0.3333, 0.3333, 0.0697], ["C", 0.5, 0.6667, 0.0697], ["C", 0.5, 0.1667, 0.0697], ["C", 0.6667, 0.5, 0.0697], ["C", 0.8333, 0.8333, 0.0697], ["C", 0.6667, 1.0, 0.0697], ["C", 0.8333, 0.3333, 0.0697], ["C", 0.0, 0.6667, 0.0697], ["C", 0.0, 0.1667, 0.0697], ["Si", 0.1667, 0.5, 0.1117], ["Si", 0.3333, 0.8333, 0.1117], ["Si", 0.1667, 1.0, 0.1117], ["Si", 0.3333, 0.3333, 0.1117], ["Si", 0.5, 0.6667, 0.1117], ["Si", 0.5, 0.1667, 0.1117], ["Si", 0.6667, 0.5, 0.1117], ["Si", 0.8333, 0.8333, 0.1117], ["Si", 0.6667, 1.0, 0.1117], ["Si", 0.8333, 0.3333, 0.1117], ["Si", 0.0, 0.6667, 0.1117], ["Si", 0.0, 0.1667, 0.1117], ["C", 0.1667, 0.6667, 0.1257], ["C", 0.3333, 0.0, 0.1257], ["C", 0.1667, 0.1667, 0.1257], ["C", 0.3333, 0.5, 0.1257], ["C", 0.5, 0.8333, 0.1257], ["C", 0.5, 0.3333, 0.1257], ["C", 0.6667, 0.6667, 0.1257], ["C", 0.8333, 0.0, 0.1257], ["C", 0.6667, 0.1667, 0.1257], ["C", 0.8333, 0.5, 0.1257], ["C", 0.0, 0.8333, 0.1257], ["C", 0.0, 0.3333, 0.1257], ["Si", 0.1667, 0.6667, 0.1675], ["Si", 0.3333, 0.0, 0.1675], ["Si", 0.1667, 0.1667, 0.1675], ["Si", 0.3333, 0.5, 0.1675], ["Si", 0.5, 0.8333, 0.1675], ["Si", 0.5, 0.3333, 0.1675], ["Si", 0.6667, 0.6667, 0.1675], ["Si", 0.8333, 0.0, 0.1675], ["Si", 0.6667, 0.1667, 0.1675], ["Si", 0.8333, 0.5, 0.1675], ["Si", 0.0, 0.8333, 0.1675], ["Si", 0.0, 0.3333, 0.1675], ["C", 1.0, 0.5, 0.1814], ["C", 0.1667, 0.8333, 0.1814], ["C", 0.0, 0.0, 0.1814], ["C", 0.1667, 0.3333, 0.1814], ["C", 0.3333, 0.6667, 0.1814], ["C", 0.3333, 0.1667, 0.1814], ["C", 0.5, 0.5, 0.1814], ["C", 0.6667, 0.8333, 0.1814], ["C", 0.5, 1.0, 0.1814], ["C", 0.6667, 0.3333, 0.1814], ["C", 0.8333, 0.6667, 0.1814], ["C", 0.8333, 0.1667, 0.1814], ["Si", 1.0, 0.5, 0.2234], ["Si", 0.1667, 0.8333, 0.2234], ["Si", 0.0, 0.0, 0.2234], ["Si", 0.1667, 0.3333, 0.2234], ["Si", 0.3333, 0.6667, 0.2234], ["Si", 0.3333, 0.1667, 0.2234], ["Si", 0.5, 0.5, 0.2234], ["Si", 0.6667, 0.8333, 0.2234], ["Si", 0.5, 1.0, 0.2234], ["Si", 0.6667, 0.3333, 0.2234], ["Si", 0.8333, 0.6667, 0.2234], ["Si", 0.8333, 0.1667, 0.2234], ["C", 0.1667, 0.6667, 0.2373], ["C", 0.3333, 0.0, 0.2373], ["C", 0.1667, 0.1667, 0.2373], ["C", 0.3333, 0.5, 0.2373], ["C", 0.5, 0.8333, 0.2373], ["C", 0.5, 0.3333, 0.2373], ["C", 0.6667, 0.6667, 0.2373], ["C", 0.8333, 0.0, 0.2373], ["C", 0.6667, 0.1667, 0.2373], ["C", 0.8333, 0.5, 0.2373], ["C", 0.0, 0.8333, 0.2373], ["C", 0.0, 0.3333, 0.2373], ["H", 0.1667, 0.6667, 0.2611], ["H", 0.3333, 0.0, 0.2611], ["H", 0.1667, 0.1667, 0.2611], ["H", 0.3333, 0.5, 0.2611], ["H", 0.5, 0.8333, 0.2611], ["H", 0.5, 0.3333, 0.2611], ["H", 0.6667, 0.6667, 0.2611], ["H", 0.8333, 0.0, 0.2611], ["H", 0.6667, 0.1667, 0.2611], ["H", 0.8333, 0.5, 0.2611], ["H", 0.0, 0.8333, 0.2611], ["H", 0.0, 0.3333, 0.2611], ["O", 0.875, 0.7688, 0.7987], ["Ta", 0.9523, 0.3991, 0.8328], ["Ta", 0.7823, 0.8221, 0.831], ["O", 0.6776, 0.3182, 0.9633], ["Ta", 0.2837, 0.8414, 0.7761], ["O", 0.667, 0.8068, 0.6456], ["O", 0.1104, 0.7455, 0.7542], ["O", 0.5234, 0.4387, 0.6902], ["O", 0.3374, 0.7868, 0.6954], ["O", 0.0043, 0.496, 0.9653], ["O", 0.8881, 0.5361, 0.817], ["O", 0.757, 0.2717, 0.8405], ["O", 0.6659, 0.3145, 0.6438], ["O", 0.0854, 0.6436, 0.9121], ["O", 0.7527, 0.5569, 0.9111], ["Ta", 0.7084, 0.1935, 0.9355], ["O", 0.6254, 0.8577, 0.8144], ["Ta", 0.6641, 0.172, 0.6711], ["O", 0.1624, 0.3404, 0.9661], ["O", 0.5386, 0.7022, 0.698], ["O", 0.0101, 0.9866, 0.6439], ["Ta", 0.7479, 0.5466, 0.7953], ["O", 0.6495, 0.0122, 0.6975], ["Ta", 0.083, 0.1233, 0.7362], ["O", 0.2348, 0.0165, 0.6806], ["O", 0.0196, 0.4963, 0.6444], ["O", 0.8454, 0.6564, 0.9638], ["O", 0.9757, 0.9119, 0.8458], ["O", 0.3532, 0.2142, 0.644], ["Ta", 0.5598, 0.8916, 0.8751], ["O", 0.5204, 0.9944, 0.9631], ["O", 0.6476, 0.0029, 0.9139], ["O", 0.8243, 0.6772, 0.6451], ["O", 0.143, 0.1727, 0.9205], ["O", 0.0295, 0.2751, 0.8441], ["O", 0.0085, 0.9248, 0.7138], ["Sn", 0.9418, 0.7167, 0.7299], ["O", 0.7953, 0.5613, 0.7557], ["O", 0.4153, 0.3502, 0.9032], ["O", 0.8891, 0.0139, 0.8056], ["O", 0.1917, 0.149, 0.8184], ["Ta", 0.5686, 0.1704, 0.8178], ["Ta", 0.4111, 0.1854, 0.8889], ["O", 0.3169, 0.6671, 0.6427], ["Ta", 0.7575, 0.7238, 0.8996], ["O", 0.3033, 0.1694, 0.9611], ["Ta", 0.1171, 0.9907, 0.9355], ["Ta", 0.3958, 0.2433, 0.6855], ["O", 0.5393, 0.013, 0.8509], ["O", 0.1432, 0.3207, 0.6435], ["O", 0.5551, 0.1843, 0.91], ["O", 0.3221, 0.7009, 0.7905], ["O", 0.2518, 0.0131, 0.9022], ["O", 0.6069, 0.3466, 0.7992], ["Ta", 0.5194, 0.8278, 0.9415], ["Sn", 0.8995, 0.5422, 0.9362], ["O", 0.6913, 0.1321, 0.7891], ["Ta", 0.1397, 0.291, 0.8086], ["O", 0.5308, 0.0187, 0.644], ["Ta", 0.6422, 0.6424, 0.6716], ["Ta", 0.7461, 0.0018, 0.7772], ["O", 0.9962, 0.9992, 0.9656], ["Ta", 0.5175, 0.8491, 0.7163], ["O", 0.7875, 0.6873, 0.7009], ["O", 0.3879, 0.8059, 0.905], ["O", 0.6142, 0.842, 0.7536], ["O", 0.741, 0.6677, 0.8602], ["O", 0.8384, 0.1794, 0.6442], ["O", 0.8389, 0.3033, 0.6909], ["O", 0.1583, 0.8661, 0.9617], ["O", 0.1406, 0.4917, 0.6931], ["O", 0.5128, 0.5187, 0.6411], ["Ta", 0.2896, 0.3538, 0.9356], ["O", 0.8206, 0.1619, 0.9647], ["O", 0.2472, 0.4826, 0.9111], ["O", 0.4153, 0.702, 0.8581], ["O", 0.314, 0.4505, 0.8176], ["O", 0.7378, 0.898, 0.869], ["O", 0.0288, 0.1889, 0.6991], ["O", 0.5865, 0.729, 0.9129], ["O", 0.8848, 0.0819, 0.7481], ["Ta", 0.0538, 0.8849, 0.6726], ["O", 0.1448, 0.801, 0.6433], ["O", 0.3586, 0.6915, 0.9639], ["O", 0.108, 0.5514, 0.8571], ["O", 0.0427, 0.7054, 0.6925], ["O", 0.2724, 0.2134, 0.7185], ["O", 0.4136, 0.033, 0.7954], ["O", 0.8495, 0.3484, 0.9157], ["O", 0.6174, 0.6196, 0.8105], ["O", 0.6652, 0.8363, 0.9657], ["O", 0.1505, 0.2659, 0.7665], ["Sn", 0.4465, 0.6572, 0.8151], ["O", 0.4163, 0.9107, 0.7451], ["O", 0.9448, 0.86, 0.9125], ["Ta", 0.1838, 0.6603, 0.6716], ["Ta", 0.2195, 0.6197, 0.8915], ["O", 0.4573, 0.4739, 0.962], ["O", 0.0898, 0.993, 0.7667], ["O", 0.1716, 0.8486, 0.812], ["Ta", 0.0759, 0.9497, 0.8083], ["Ta", 0.0098, 0.3135, 0.6736], ["O", 0.456, 0.2038, 0.8489], ["O", 0.5247, 0.1811, 0.6961], ["O", 0.018, 0.3821, 0.796]]}, "definitions": "The barrier for holes is the channel's valence edge less the insulator's, and that for electrons is the insulator's conduction edge less the channel's. By our own rule, the glass's valence edge passes over one filled level for every 20 anions, which in oxides usually puts it 0.2 to 0.7 eV under the highest, and with nitrogen can put it further. Its conduction edge passes over up to as many empty levels that are spread over fewer than ten atoms.", "run_times": ["r²SCAN and HSE06 on the channel's crystal (8 atoms): 8 s on 16 vCPUs (Intel Xeon).", "melt, quench and vibrations of the glass with PET-MAD, 6 runs (100 atoms): 911 to 2,819 s each on 4 vCPUs (AMD EPYC, Intel Xeon).", "r²SCAN relaxation of the glass in the DFT code, 6 runs (100 atoms): 251 to 577 s each on 16 vCPUs (Intel Xeon).", "levels of the glass in the DFT code, once with HSE06 and twice with dielectric-dependent PBE0, 6 runs (100 atoms): 369 to 763 s each on 16 vCPUs (Intel Xeon).", "melt and quench of the insulator on the channel with PET-MAD, 10 runs (273 atoms): 1,019 to 1,316 s each on 16 vCPUs (AMD EPYC).", "r²SCAN relaxation of the stack in the DFT code, 10 runs (369 atoms): 295 to 936 s each on 16 vCPUs (Intel Xeon)."]}